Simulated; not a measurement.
{"formula": "Hg3CdS4", "space_group": "Pmn2_1", "property": "point defect", "of": {"defect": "V on Cd's site"}, "method": {"name": "r²SCAN+rVV10 supercell at one k-point, searched from several starting structures in PBEsol, corrected for its size, and set against HSE06's band edges", "program": "VASP 6.6.1, with our DFT code for the band edges and the permittivity, and pydefect 0.10.1 for the correction", "known_error": "Twenty-nine levels of Ti to Cu, nearly all in tetrahedral semiconductors, were 0.2 eV from measured ones on average, but both in gaps of over 3.5 eV were 0.8 too high; formation energies were 0.5 eV off for Schottky and Frenkel pairs, nearly all in halides, and a like calculation of neutral oxygen vacancies was 0.8 eV off."}, "caution": "Some of these results are doubtful; see the notes after them.", "values": {"host_band_gap_eV": 0.89, "stable_charges": [3, 2, 1, 0], "further_charges_may_be_stable": true, "transition_levels": [{"charges": "+3/+2", "above_valence_band_eV": 0.28, "below_conduction_band_eV": 0.61}, {"charges": "+2/+1", "above_valence_band_eV": 0.33, "below_conduction_band_eV": 0.56}, {"charges": "+1/0", "above_valence_band_eV": null, "below_conduction_band_eV": null}], "formation_energy_with_fermi_level_at_valence_band_top_eV": {"+3": -0.84, "+2": -0.56, "+1": -0.23, "0": null}, "formation_energy_with_fermi_level_in_mid_gap_eV": 0.22, "growth_for_these_energies": {"favours_the_defect": "most", "chemical_potentials_from_elements_at_0_K_eV": {"V": -2.44, "Cd": -1.09}, "in_equilibrium_with": ["the phases into which the crystal would decompose, in its place", "elemental Hg", "solid CdS from the Materials Project", "solid HgS from the Materials Project", "solid V₃S₄ from the Materials Project"]}, "unpaired_electrons": {"+3": 0, "+2": 1, "+1": 2}, "capture_of_a_carrier": {"charge_before": 2, "captures": "electron", "zero_phonon_line_eV": 0.56, "relaxation_energy_eV": 0.29, "mean_phonon_energy_meV": 34, "huang_rhys_factor": 8.4, "classical_barrier_to_nonradiative_capture_eV": 0.06, "emission_peak_if_radiative_eV": null, "emission_width_at_300_K_eV": null}}, "structure": {"cell": {"a": 8.323, "b": 7.209, "c": 6.791}, "sites": [["Hg", "2a", 0, 0.1672, 0], ["Hg", "4b", 0.2497, 0.3333, 0.4999], ["Cd", "2a", 0, 0.8327, 0.4997], ["S", "2a", 0, 0.1641, 0.6231], ["S", "2a", 0, 0.8332, 0.1262], ["S", "4b", 0.2486, 0.6673, 0.6229]], "relaxed_in": "r²SCAN+rVV10", "starting_structure": "a calculated one from the Alexandria database"}, "ground_state": {"method": "r²SCAN+rVV10", "program": "our DFT code", "energy_above_hull_meV_per_atom": 36, "magnetic_order": "none"}, "notes_on_the_results": {"notes": ["Charges from +3 to −3 were calculated, in a supercell of 48 atoms whose images lie 9.9 Å apart. There, at one mean-value k-point, away from Γ, VASP relaxed 37 defect structures with PBEsol, and then, with r²SCAN+rVV10, the best at each charge that the defect held. A relaxation stops, often at its first step in the second functional, once it is predicted to gain under 4 meV more in the first or 8 meV in the second, and that gain is counted. One that runs out of steps may have up to 50 meV left. The size correction (after Kumagai and Oba) uses a static permittivity of 15.6 to 16.8 by axis, from our DFT code's perturbation theory with r²SCAN. That functional gives this crystal a direct gap of only 0.31 eV, so the permittivity is a rough one, from a coarse k-mesh that avoids the points of high symmetry.", "Aligned by the mean electrostatic potential, HSE06's valence-band top lies 0.34 eV below r²SCAN+rVV10's, and its conduction-band bottom 0.29 eV above r²SCAN+rVV10's, whose gap is 0.26 eV with the supercell's settings. These values leave out spin–orbit coupling, which narrows the ground state's gap by 0.04 eV. Unless it is said below, a deep level stays put while those edges move, so its depth changes by that edge's shift.", "The level (+1/0) isn't given: a further electron may well be held like the one before it, but this method can't show how deeply. It isn't known whether the defect can turn negative.", "At a charge of +3, it has 4 S at 2.17 to 2.21 Å, where Cd had 4 S at 2.53 Å. At a charge of +2, with one unpaired electron and 82% of the atoms' spin on one V, it has 4 S at 2.26 Å, where Cd had 4 S at 2.53 Å. At a charge of +1, with two unpaired electrons and 87% of the atoms' spin on one V, it has 4 S at 2.33 Å, where Cd had 4 S at 2.53 Å.", "These energies put the crystal 36 meV per atom above its competing phases of other formulas, so it is taken as level with them, which narrows the chemical potentials' range or fixes them.", "At a charge of +2 the defect can capture an electron from the conduction-band bottom, which frees 0.56 eV. The atoms then move, by 3.5 amu^½ Å in mass-weighted distance, and give 0.29 eV to phonons, so the emission peaks at 0.27 eV. Of that relaxation, 0.07 eV is the correction for the cell's size, mostly for the ions' polarisation beyond it. The motion and its forces are only those within the cell. By the forces that set off that motion, the phonons' mean energy is 34 meV, and so the Huang–Rhys factor is 8.4. That makes the band 0.23 eV wide at half its height in the cold, and 0.31 eV at 300 K. The two states' parabolas cross 0.06 eV up, which is the classical barrier to capture without light. Any error in HSE06's gap passes into these energies. Stiff modes rule the phonons' mean energy, so the Huang–Rhys factor is a lower bound. This isn't the light of a transition within V's own d or f shells, which wasn't calculated. By these energies so much of what the capture frees goes to phonons that it would hardly give light, so its peak and width are only for information. In our tests in GaN, this method's emission peaks were 0.15 to 0.9 eV too low.", "Where V has a partly filled d or f shell, its levels are less sure, since r²SCAN misplaces such a shell. That near the valence-band top, and at so high a charge, (+3/+2) may not lie in the gap at all, given the error of the correction for the cell's size.", "These further numbers aren't settled. By r²SCAN+rVV10's own states, at +3, +2, +1, 0, −1 and −2, (+1/0) lies 0.61 eV inside the conduction band.", "These numbers aren't settled, and are only for information. With the Fermi level at the valence-band top, the formation energy came out at 0.66 eV or less at a charge of 0. A bound isn't a run's energy, but that of the next charge with a weakly bound carrier added.", "With the Fermi level at the valence-band top, the formation energy is 3.54 eV at a charge of −1 and 5.94 eV at −2. By these runs those charges are never stable, and in a larger cell the defect may not keep them.", "With the Fermi level less than 0.28 eV above the valence-band top its energy is below zero, so it would form until it had pushed the Fermi level back.", "The level (+3/+2) lies inside r²SCAN's own valence band, and would leave the gap if it moved with that edge to HSE06's. The level (+2/+1) lies inside r²SCAN's own valence band, and would leave the gap if it moved with that edge to HSE06's. The charge +2 is stable by only 0.03 eV, which is within this method's error, so it may not be stable at all. Only the nearest neighbours are listed, so longer bonds may be left out.", "Another form of this crystal is 1 meV per atom lower, so this one may be unstable to a distortion that this supercell can't hold.", "The remaining notes are on the crystal's structure and ground state.", "In r²SCAN+rVV10, a gap as narrow as this crystal's is often half the real one, or less."]}, "run_times": {"this_property": ["Our DFT code, r²SCAN single point, 2 runs (16 atoms): 17 s (24 k-points) and 50 s (96 k-points) on 4 vCPUs (AMD EPYC).", "Our DFT code, r²SCAN single point with band energies (16 atoms, 72 k-points, bands at 93 k-points): 28 s on 16 vCPUs (AMD EPYC).", "Our DFT code, r²SCAN single point with band energies (16 atoms, 72 k-points, bands at 4 k-points): 35 s on 4 vCPUs (AMD EPYC).", "Our DFT code, HSE06 single point (16 atoms, 54 k-points): 2.0 min on 32 vCPUs (AMD EPYC).", "Our DFT code, r²SCAN single point with band energies (16 atoms, 54 k-points, bands at 4 k-points): 30 s on 4 vCPUs (AMD EPYC).", "Our DFT code, r²SCAN DFPT permittivity and Born charges with their ground state (16 atoms, 24 k-points): 4.3 min on 16 vCPUs (AMD EPYC).", "Our DFT code, r²SCAN DFPT Γ-point phonons with their ground state (16 atoms, 24 k-points): 37 min on 16 vCPUs (AMD EPYC).", "pydefect, finite-size charge corrections, 48 runs: 2 to 3 s each on 4 vCPUs, summing to 1.7 min.", "Its runs, timed or not, include those on the perfect crystal, and any on an element, but not those behind its hull of competing phases."]}}